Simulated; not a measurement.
{"formula": "K2PtF6", "space_group": "P-3m1", "property": "lattice thermal conductivity", "of": {"temperature_K": 600}, "method": {"name": "the phonons' Boltzmann equation with three-phonon, four-phonon and isotope scattering, and wave-like tunnelling between branches, on forces from r²SCAN", "program": "The DFT code, phono3py 4.13 and FourPhonon 1.3, with our own scripts for the force constants", "known_error": "In our tests near 300 K, some in PBEsol, crystals that were too anharmonic for this method or had imaginary modes came out at 0.3 to 4 times the measured value."}, "notes": ["Wavevectors q are in the reciprocal axes of the conventional cell.", "The values leave out spin–orbit coupling.", "The remaining notes are on the crystal's structure and ground state.", "In our tests on compounds of Rh, Ir, Pd, Pt or Au with oxygen or a halogen, the gap in r²SCAN was typically 30 to 50% narrower than HSE06's, which may itself be too wide.", "With spin–orbit coupling a gap in r²SCAN is usually too narrow, so it needn't be nearer the real one than the gap without."], "caution": "Some of these results are doubtful; see the notes after them.", "values": {"conductivity_W_per_m_K": null}, "structure": {"cell": {"a": 5.771, "c": 4.57}, "sites": [["K", "2d", "1/3", "2/3", 0.284], ["Pt", "1a", 0, 0, 0], ["F", "6i", 0.1646, 0.8354, 0.7724]], "relaxed_in": "r²SCAN", "starting_structure": "a measured one from the Crystallography Open Database"}, "ground_state": {"method": "r²SCAN", "program": "dft", "energy_above_hull_meV_per_atom": 0, "magnetic_order": "none"}, "notes_on_the_results": {"notes": ["The conductivity isn't settled, since at 600 K the calculated widths of its phonons are on average 22.6% of their frequencies, counting none as over 100%, and we trust this perturbation theory only up to 8%. Without four-phonon scattering, whose calculated rates are unsure once they are so high, the mean width would be 7.6%. The fitted force constants give no imaginary phonon.", "The solution itself came to 0.61 W/(m K), as a mean over directions. That and the figures below may be far off, and count as no values. In our tests, crystals that were too anharmonic mostly came out at 0.4 to 0.9 times their measured conductivities, but CuI at 4 times. The force constants were fitted to the forces in 100 randomly displaced supercells, with Born charges found by perturbation theory with r²SCAN.", "By direction, the solution came to 0.63 W/(m K) in the plane of a and b, and 0.57 along c.", "The heat capacity is 2.70 MJ/(m³ K). In displacements as large as classical thermal motion's, the cubic forces are 26% of the harmonic ones. The strongest bonds set that figure, which says little of a loosely held atom. Over all the modes, most of which carry little heat, the phonons' widths are on average 22.6% of their frequencies, and would be 7.6% without four-phonon scattering. Four-phonon collisions make 34% of the scattering of those that carry the heat.", "Half of the heat is carried by phonons below 45 cm⁻¹, and nine tenths below 214, in a spectrum that reaches 612 and whose widest gap runs from 293 to 548. Half is carried by free paths of over 2.6 nm, in modes that hold 1.2% of the heat capacity. Half is carried by phonons that are faster than 1.7 km/s, and half by those that live longer than 1.4 ps. These medians follow whichever modes still carry the heat, so more scattering can raise them.", "By frequency, in steps of 50 cm⁻¹ from zero, the shares of the heat are 59, 26, 2, 2, 5 and 3%, with 4% above 300. By branch, counted from the lowest at each wavevector, the first 6 carry 19, 32, 32, 1, 0 and 0%, and the other 21 together 16%.", "These are the 8 modes with the largest shares of the heat on this mesh of 1,053 wavevectors, each with its number of equivalent wavevectors, its frequency, speed and lifetime, and their joint share: branch 3 at q = (1/9, 0, 0), ×6, 27 cm⁻¹, 3.5 km/s, 4.4 ps, 6.4%; branch 2 at q = (1/9, 0, 0), ×6, 15 cm⁻¹, 2.0 km/s, 7.7 ps, 3.5%; branch 3 at q = (0, 1/9, 1/13), ×6, 32 cm⁻¹, 3.3 km/s, 2.5 ps, 2.6%; branch 3 at q = (1/9, 1/9, 1/13), ×12, 46 cm⁻¹, 3.0 km/s, 1.6 ps, 2.2%; branch 3 at q = (1/9, 0, 1/13), ×6, 29 cm⁻¹, 3.1 km/s, 2.4 ps, 2.1%; branch 3 at q = (0, 0, 1/13), ×2, 17 cm⁻¹, 3.0 km/s, 7.7 ps, 2.1%; branch 3 at q = (1/9, 1/9, 0), ×6, 45 cm⁻¹, 3.1 km/s, 2.5 ps, 2.0%; branch 3 at q = (2/9, 0, 0), ×6, 51 cm⁻¹, 3.1 km/s, 2.3 ps, 1.6%. The modes nearest Γ also stand for the longer waves that the mesh misses, so their shares, and those of the lowest frequencies, depend on the mesh. The four-phonon rates are sampled at random, so the lifetime and share of a mode that is scattered mostly that way can be far off.", "It would be 81% higher without four-phonon scattering, the same with one isotope of each element, and the same by relaxation times. The rise without four-phonon scattering is more than those collisions' share suggests, partly since it rests on modes with little other scattering, which are sampled coarsely. Tunnelling between modes gives 50% of it, or 0.30 W/(m K), which is left out of the shares of the heat above. Our own correction for the longest sound waves, which phono3py's mesh samples poorly, gives 6% of the conductivity. In grains of 100 nm, whose walls scatter every phonon, it is 0.59 W/(m K), or 97% as much. Of the heat in those grains, tunnelling aside, half is carried below 45 cm⁻¹ and nine tenths below 216, and the lowest three branches carry 82%. With the bulk crystal's tunnelling, the conductivity within such a grain is 0.61 W/(m K) along a, 0.61 along b and 0.55 along c. Tunnelling isn't calculated again for the mean values without four-phonon scattering, with one isotope of each element and in grains, but is held at 0.30 W/(m K).", "By the fitted force constants, the lowest optical mode at Γ is 55 cm⁻¹, moving the atoms mostly perpendicular to c, with 100% of its kinetic energy on F; and the lowest mode of the waves that double the cell, at M, is 39 cm⁻¹, moving the atoms mostly along c, with 63% of its kinetic energy on Pt and 34% on F. Under 40 cm⁻¹ the fit can be off by tens of cm⁻¹, and can hide a weak instability.", "At 600 K its phonons are strongly damped. Heat then also shifts their frequencies, which is left out, and can change the value by a third or more.", "A separate calculation of its harmonic spectrum, by frozen waves, found no imaginary mode at its own wavevectors.", "The remaining notes are on the crystal's structure and ground state.", "Only estimates put some other structures of this formula higher, so one may still be lower. They rest partly on a stored DFT result in the DFT code's r²SCAN+rVV10, shifted by a fit to the scale of the DFT code's r²SCAN, and partly on a structure that a learned potential relaxed, and DFT didn't."]}, "run_times": {"this_property": ["Drawing of randomly displaced supercells: 1 s on 4 vCPUs (AMD EPYC).", "r²SCAN single point, 86 runs: from 10 s (27 atoms, 9 k-points) to 31 s (45 atoms, 9 k-points) on 4 vCPUs (AMD EPYC), summing to 28 min.", "r²SCAN single point, 18 runs (45 atoms, 12 k-points): 10 to 16 s each on 16 vCPUs, summing to 3.7 min.", "r²SCAN DFPT permittivity and Born charges with their ground state (9 atoms, 80 k-points, further k-points of its own for the field's response): 18 s on 4 vCPUs (AMD EPYC).", "phono3py and FourPhonon, phonon Boltzmann transport with three-phonon scattering and randomly sampled four-phonon processes, after a fit of force constants to given forces (9 atoms, 1,053 three-phonon q-points): 4.0 min on 16 vCPUs (Intel Xeon).", "Together these used 3.9 vCPU-hours."]}}